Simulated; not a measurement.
{"material": "amorphous SiO₂/largely crystalline HfO₂ with an oxide layer of Ti, at 10.9×10¹⁴ cations/cm²", "family": "thinner and thicker dipole layers between amorphous silica and largely crystalline hafnia", "design": {"dopant": "Ti", "codopant": null, "share": 50, "cations": 12}, "added_cations_1e14_per_cm2": {"Ti": 10.88}, "method": "Learned potentials made this structure. NEP89 quenched the two films, and PET-MAD relaxed them, and then, with every mass set to 25 u, melted the middle of the stack at 5000 K, held it at 3200 K for 4.5 ps, cooled it to 1400 K in 9 ps and then to 100 K, and relaxed it. r²SCAN at 500 eV (PAW, Γ point, dipole correction) then relaxed it for up to 12 steps, towards 0.12 eV/Å. Atoms tagged 0 stayed where the potentials put them, and those tagged 2 moved as one body. The undoped stacks' and crystalline oxides' values were calculated beforehand in the DFT code, with the same PAW files. A threshold shift is the vacuum step of a blank, which is the same stack with a layer of HfO₂, less this stack's. The blank's layer has as many cations as this one. What HSE06 adds to the blank is taken from a blank with eight. No cell was tested for whether bonds still join the silica to the hafnia.", "check_against_measurements": "At this dose the method failed its check. With La, Al and Y, mean shifts from the blank were 0.37 V off, where predicting no shift gives 0.29, though the three came out in the measured order. From the stack with no layer, which wasn't the check's zero, they were 0.20 V off. The measured values were interpolated or scaled from other doses, and the other elements and quantities are unchecked at this one. Measured with Ti alone, in other stacks: about +0.25 V for 1 nm of its oxide (Maeng et al., Applied Physics Letters 96, 082905, 2010).", "limits": "There is no silicon channel, gate metal or fixed charge, and the layer was put at the interface by hand. The potentials have no explicit long-range electrostatics. PET-MAD's energies favour large dipoles more than r²SCAN's do, so it probably exaggerates differences between layers. The slab's free faces can set its gap. The melt's height is fixed by an assumed volume for each oxide, which the added thickness mostly repeats.", "note": "This is one small glass. Its step scatters from glass to glass by 0.6 to 1.2 V, depending on the layer, so only the mean of many is a prediction. A state's shares are as the DFT code divides it among the atoms, and another division would give other shares.", "zero_of_the_shifts": "The blank only adds HfO₂ to HfO₂, which should shift nothing, yet its vacuum step lies 0.41 ± 0.05 V from that of the stack with no layer, for an unknown cause. So the zero of these shifts is unsure by about that much, and those from the blank were mostly more negative than the measured ones. This layer's mean shift is negative from the blank and positive from the stack with no layer, so the calculation doesn't show which way it moves a threshold.", "threshold_shift_of_all_cells_V": {"mean": -0.198, "standard_error": 0.073, "cells": 126, "mean_from_the_stack_with_no_layer": 0.211}, "r2SCAN": {"vacuum_step_hafnia_less_silica_eV": -1.408, "slab_gap_eV": 2.743, "highest_filled_state_shares": {"O": 0.96, "Si": 0.0, "Hf": 0.04, "Ti": 0.0}, "lowest_empty_state_shares": {"O": 0.2, "Si": 0.0, "Hf": 0.01, "Ti": 0.78}, "threshold_shift_V": 0.297, "largest_force_left_eV_per_angstrom": 0.064, "dopants": {"Ti": {"effective_coordination_number": 4.52, "oxygen_bond_angstrom": 1.885, "share_of_its_oxygens_on_Si": 0.34, "share_of_its_oxygens_on_Hf": 0.61}}, "Si_O_Si_bridges": 42, "oxygens_on_one_Si": 13, "O_O_bonds": 0}, "structure_from_the_learned_potentials": {"cell_angstrom": [10.5, 10.5, 30.0], "elements": "O O O Si O Si Si Si O O O O O O Si O Si Si O O O O O O Si O Si O O Si Si Si O Si O O O Si Si O O O O O O O O Si O O O Si O Si O O O O O O Si O Si O Si O Si O Si O Si O O O O O O O Hf O O O O O O Hf Hf Hf O Hf O Hf O O Hf O O O O O O O O O O Hf O O Hf O O O O Hf O Hf Hf O O O O Hf O Hf O O Hf O O O Hf Hf O O Hf Hf Hf Hf O Hf Hf O O Hf Ti O O Ti O O Ti O O O O Ti O O O O O O Ti O Ti Ti Ti O O O O O Ti O Ti O O Ti O Ti", "tags": "101000111111111001111000110001010101111100111011101011100000001001110000112112112122122211111222121211211222112211112222212112211111212222212221111111111111111111111111111111111111", "positions_angstrom": [[6.062, 5.915, 14.134], [4.009, 0.845, 5.714], [2.859, 10.386, 13.088], [4.506, 9.771, 5.829], [3.148, 3.468, 6.182], [2.521, 4.906, 6.778], [2.978, 4.991, 9.726], [8.258, 3.108, 8.8], [1.747, 9.137, 15.187], [9.821, 5.701, 10.917], [8.242, 1.971, 13.492], [9.65, 8.384, 10.296], [1.461, 4.731, 10.242], [9.157, 7.376, 12.706], [2.875, 5.064, 14.461], [4.399, 2.02, 8.074], [7.486, 9.611, 6.021], [4.215, 2.142, 9.72], [9.099, 1.018, 16.81], [3.38, 1.022, 10.563], [5.699, 7.753, 11.407], [7.993, 0.663, 5.879], [10.472, 0.589, 6.264], [8.596, 8.468, 5.606], [6.184, 9.331, 11.345], [5.657, 5.206, 10.143], [9.773, 7.464, 6.162], [3.448, 8.718, 5.118], [9.188, 4.302, 8.292], [3.648, 10.364, 11.673], [3.411, 1.947, 6.777], [5.49, 4.615, 13.326], [0.634, 7.739, 5.273], [2.789, 10.334, 14.706], [2.069, 1.305, 7.435], [3.354, 9.021, 10.842], [5.188, 10.3, 12.162], [9.069, 7.099, 11.1], [0.462, 4.734, 11.496], [7.616, 9.501, 12.058], [2.666, 6.396, 6.07], [0.243, 10.16, 8.659], [7.704, 6.752, 10.335], [3.569, 3.558, 10.111], [2.316, 6.561, 14.851], [9.349, 5.873, 6.089], [6.054, 9.791, 9.78], [2.443, 7.706, 10.784], [1.52, 7.86, 9.467], [8.902, 1.745, 8.158], [5.63, 2.286, 10.486], [9.834, 4.478, 6.803], [3.358, 6.383, 10.5], [6.382, 3.725, 10.301], [8.062, 3.242, 10.469], [1.863, 9.152, 6.958], [10.144, 7.732, 7.739], [6.03, 9.548, 5.248], [9.42, 3.087, 5.998], [0.948, 4.583, 6.952], [9.185, 1.55, 6.557], [3.348, 5.159, 8.135], [6.107, 6.749, 10.176], [7.209, 9.273, 7.583], [2.166, 7.961, 5.844], [0.916, 5.314, 12.988], [0.13, 8.562, 9.038], [6.482, 4.094, 12.12], [1.078, 0.036, 7.32], [4.611, 9.432, 7.427], [5.838, 8.989, 8.381], [5.655, 7.423, 8.77], [8.121, 9.856, 18.874], [8.112, 4.325, 20.425], [1.695, 4.276, 24.83], [9.987, 8.772, 16.691], [0.122, 0.742, 21.15], [4.134, 0.766, 24.88], [4.303, 2.719, 20.738], [10.49, 2.331, 19.279], [1.73, 2.529, 22.873], [2.555, 2.118, 19.868], [1.694, 0.776, 24.826], [6.947, 7.77, 24.83], [5.586, 2.657, 19.197], [5.572, 4.27, 23.356], [0.324, 4.272, 23.354], [8.24, 6.019, 24.454], [3.106, 4.442, 20.414], [9.137, 2.525, 20.814], [4.639, 7.641, 16.076], [4.405, 5.98, 20.219], [8.762, 4.617, 13.61], [4.137, 4.268, 24.88], [5.572, 0.768, 23.357], [9.385, 0.771, 24.882], [2.016, 1.21, 15.082], [1.732, 9.52, 22.872], [0.255, 8.097, 21.242], [9.388, 4.27, 24.88], [6.346, 5.187, 16.784], [3.172, 7.547, 20.618], [9.703, 2.523, 23.064], [6.948, 2.761, 16.46], [5.016, 9.665, 19.002], [8.238, 9.518, 24.456], [9.708, 9.524, 23.066], [4.455, 2.518, 23.067], [9.284, 9.538, 20.592], [0.153, 3.957, 21.215], [6.982, 6.021, 22.871], [9.706, 6.021, 23.061], [5.16, 0.76, 21.104], [0.62, 7.534, 13.846], [5.582, 7.584, 21.196], [1.294, 4.082, 19.599], [8.237, 2.52, 24.457], [4.457, 9.517, 23.064], [6.983, 9.515, 22.873], [6.946, 4.272, 24.827], [1.696, 7.769, 24.824], [6.692, 0.747, 19.347], [1.733, 6.017, 22.868], [1.406, 7.815, 19.706], [3.779, 6.095, 18.295], [4.457, 6.018, 23.064], [0.321, 0.774, 23.357], [2.52, 9.953, 20.173], [0.28, 9.523, 19.064], [5.401, 4.386, 21.291], [4.264, 9.312, 20.811], [7.144, 4.08, 18.5], [9.388, 7.769, 24.876], [9.711, 3.018, 15.578], [0.324, 7.77, 23.352], [5.575, 7.768, 23.357], [2.988, 6.018, 24.452], [2.987, 2.52, 24.455], [4.137, 7.768, 24.88], [7.435, 6.194, 20.906], [2.988, 9.517, 24.454], [6.98, 2.519, 22.874], [6.944, 0.769, 24.827], [8.154, 9.54, 16.804], [2.192, 2.454, 16.358], [10.064, 9.289, 13.92], [3.92, 2.602, 16.76], [8.375, 8.979, 13.653], [1.1, 3.476, 17.506], [3.859, 4.888, 13.151], [5.313, 3.617, 16.076], [1.83, 3.867, 14.894], [8.072, 2.246, 18.915], [10.31, 3.29, 11.88], [6.365, 0.298, 17.249], [1.055, 9.485, 16.982], [6.721, 3.526, 8.607], [8.979, 4.353, 17.8], [8.363, 7.782, 20.561], [6.594, 8.256, 17.2], [4.086, 10.171, 15.69], [8.037, 0.743, 20.957], [6.372, 6.785, 15.738], [7.768, 10.428, 14.965], [3.25, 6.718, 16.71], [5.158, 9.477, 17.111], [9.724, 2.761, 17.522], [7.74, 7.863, 15.09], [1.59, 7.696, 12.15], [2.162, 8.123, 17.628], [5.46, 3.317, 14.34], [1.55, 0.748, 17.607], [1.344, 0.739, 19.597], [10.271, 6.162, 15.198], [10.342, 4.573, 14.537], [0.955, 5.976, 19.225], [3.895, 5.042, 15.798], [8.163, 1.762, 15.334], [6.28, 5.808, 19.316], [8.517, 3.331, 12.406]]}, "structure_after_r2SCAN": {"cell_angstrom": [10.5, 10.5, 30.0], "elements": "O O O Si O Si Si Si O O O O O O Si O Si Si O O O O O O Si O Si O O Si Si Si O Si O O O Si Si O O O O O O O O Si O O O Si O Si O O O O O O Si O Si O Si O Si O Si O Si O O O O O O O Hf O O O O O O Hf Hf Hf O Hf O Hf O O Hf O O O O O O O O O O Hf O O Hf O O O O Hf O Hf Hf O O O O Hf O Hf O O Hf O O O Hf Hf O O Hf Hf Hf Hf O Hf Hf O O Hf Ti O O Ti O O Ti O O O O Ti O O O O O O Ti O Ti Ti Ti O O O O O Ti O Ti O O Ti O Ti", "tags": "101000111111111001111000110001010101111100111011101011100000001001110000112112112122122211111222121211211222112211112222212112211111212222212221111111111111111111111111111111111111", "positions_angstrom": [[6.148, 5.848, 14.0], [4.009, 0.845, 5.714], [2.884, 10.268, 12.985], [4.506, 9.771, 5.829], [3.148, 3.468, 6.182], [2.521, 4.906, 6.778], [2.995, 4.97, 9.711], [8.255, 3.105, 8.763], [1.833, 9.019, 15.068], [9.803, 5.614, 10.837], [8.307, 1.837, 13.363], [9.712, 8.333, 10.295], [1.457, 4.701, 10.14], [9.219, 7.264, 12.655], [2.991, 4.974, 14.329], [4.399, 2.02, 8.074], [7.486, 9.611, 6.021], [4.23, 2.138, 9.709], [9.262, 0.821, 16.638], [3.404, 1.01, 10.538], [5.706, 7.729, 11.397], [7.993, 0.663, 5.879], [10.472, 0.589, 6.264], [8.596, 8.468, 5.606], [6.21, 9.299, 11.321], [5.681, 5.192, 10.14], [9.773, 7.464, 6.162], [3.448, 8.718, 5.118], [9.188, 4.302, 8.292], [3.697, 10.322, 11.597], [3.411, 1.947, 6.777], [5.568, 4.554, 13.209], [0.634, 7.739, 5.273], [2.859, 10.225, 14.593], [2.069, 1.305, 7.435], [3.423, 8.996, 10.732], [5.224, 10.276, 12.136], [9.102, 7.036, 11.045], [0.475, 4.679, 11.402], [7.665, 9.426, 11.988], [2.666, 6.396, 6.07], [0.243, 10.16, 8.659], [7.716, 6.761, 10.302], [3.587, 3.55, 10.125], [2.44, 6.468, 14.708], [9.349, 5.873, 6.089], [6.061, 9.79, 9.772], [2.486, 7.698, 10.719], [1.56, 7.847, 9.407], [8.902, 1.745, 8.158], [5.651, 2.276, 10.456], [9.834, 4.478, 6.803], [3.369, 6.348, 10.494], [6.414, 3.708, 10.264], [8.09, 3.189, 10.413], [1.863, 9.152, 6.958], [10.144, 7.732, 7.739], [6.03, 9.548, 5.248], [9.42, 3.087, 5.998], [0.948, 4.583, 6.952], [9.185, 1.55, 6.557], [3.348, 5.159, 8.135], [6.118, 6.736, 10.161], [7.209, 9.273, 7.583], [2.166, 7.961, 5.844], [0.958, 5.27, 12.871], [0.16, 8.556, 9.022], [6.582, 4.047, 12.035], [1.078, 0.036, 7.32], [4.611, 9.432, 7.427], [5.838, 8.989, 8.381], [5.655, 7.423, 8.77], [8.302, 9.665, 18.718], [8.319, 4.137, 20.245], [1.953, 4.091, 24.628], [10.124, 8.558, 16.569], [0.351, 0.561, 20.97], [4.392, 0.582, 24.678], [4.513, 2.552, 20.552], [10.688, 2.161, 19.11], [1.988, 2.344, 22.671], [2.766, 1.947, 19.685], [1.952, 0.591, 24.624], [7.204, 7.585, 24.629], [5.785, 2.479, 19.014], [5.829, 4.085, 23.155], [0.581, 4.088, 23.153], [8.498, 5.834, 24.253], [3.341, 4.266, 20.165], [9.345, 2.351, 20.644], [4.782, 7.552, 15.872], [4.626, 5.816, 20.02], [8.819, 4.504, 13.565], [4.394, 4.084, 24.679], [5.829, 0.583, 23.156], [9.642, 0.587, 24.68], [2.077, 1.109, 14.92], [1.99, 9.336, 22.67], [0.489, 7.922, 21.053], [9.645, 4.086, 24.678], [6.495, 5.042, 16.622], [3.393, 7.376, 20.438], [9.961, 2.339, 22.863], [7.095, 2.624, 16.301], [5.205, 9.499, 18.84], [8.496, 9.334, 24.254], [9.966, 9.339, 22.865], [4.713, 2.334, 22.865], [9.499, 9.358, 20.42], [0.373, 3.792, 21.024], [7.239, 5.836, 22.669], [9.964, 5.836, 22.859], [5.393, 0.586, 20.924], [0.7, 7.437, 13.771], [5.818, 7.404, 21.0], [1.506, 3.913, 19.41], [8.495, 2.336, 24.255], [4.714, 9.333, 22.862], [7.24, 9.33, 22.672], [7.204, 4.088, 24.625], [1.954, 7.585, 24.622], [6.891, 0.573, 19.19], [1.99, 5.833, 22.666], [1.634, 7.645, 19.52], [3.996, 6.007, 18.106], [4.714, 5.834, 22.862], [0.578, 0.589, 23.155], [2.736, 9.783, 19.962], [0.476, 9.357, 18.892], [5.618, 4.205, 21.094], [4.452, 9.141, 20.639], [7.327, 3.893, 18.321], [9.646, 7.584, 24.675], [9.872, 2.832, 15.427], [0.581, 7.585, 23.15], [5.832, 7.583, 23.155], [3.245, 5.833, 24.251], [3.244, 2.335, 24.254], [4.394, 7.583, 24.679], [7.652, 6.017, 20.7], [3.246, 9.332, 24.253], [7.238, 2.334, 22.672], [7.201, 0.584, 24.625], [8.305, 9.357, 16.664], [2.33, 2.352, 16.175], [10.151, 9.211, 13.82], [4.061, 2.48, 16.59], [8.466, 8.876, 13.55], [1.266, 3.335, 17.344], [3.946, 4.806, 13.006], [5.457, 3.497, 15.924], [1.948, 3.778, 14.741], [8.274, 2.064, 18.73], [10.362, 3.223, 11.807], [6.53, 0.168, 17.101], [1.165, 9.336, 16.867], [6.723, 3.535, 8.57], [9.158, 4.173, 17.621], [8.61, 7.589, 20.374], [6.706, 8.124, 17.059], [4.163, 10.079, 15.566], [8.256, 0.571, 20.784], [6.511, 6.668, 15.617], [7.841, 10.277, 14.85], [3.409, 6.629, 16.544], [5.294, 9.374, 16.954], [9.887, 2.57, 17.36], [7.905, 7.719, 14.996], [1.643, 7.696, 12.084], [2.345, 8.01, 17.469], [5.551, 3.227, 14.187], [1.694, 0.603, 17.445], [1.546, 0.583, 19.406], [10.404, 6.012, 15.132], [10.442, 4.444, 14.429], [1.198, 5.808, 19.025], [4.027, 4.936, 15.647], [8.28, 1.593, 15.196], [6.492, 5.63, 19.12], [8.576, 3.239, 12.33]]}, "run_times": ["melt and quench of 2 cells with the learned potential PET-MAD, 64 runs (180 atoms): 2,387 to 5,662 s each on 4 vCPUs (AMD EPYC, Intel Xeon).", "r²SCAN relaxation, 128 runs (180 atoms): 97 to 650 s each on 16 vCPUs (AMD EPYC, Intel Xeon).", "HSE06 single point, 4 runs (180 atoms): 464 to 600 s each on 16 vCPUs (AMD EPYC)."]}